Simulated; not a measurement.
{"formula": "RhSiTe3", "space_group": "R-3", "property": "electronic permittivity and Born charges", "method": {"name": "HSE06 perturbation theory, with the ions held, on the structure from r²SCAN+rVV10", "program": "dft", "known_error": "In our tests of HSE06 on 19 crystals without moments, the electronic permittivity was typically 2% from the measured one, and at worst 35% too low."}, "notes": ["The structure's stability wasn't tested in HSE06.", "The values leave out spin–orbit coupling.", "The remaining notes are on the crystal's structure and ground state.", "Without spin–orbit coupling, a narrow gap in r²SCAN+rVV10 of a compound of Sb, Te, Hg or Tl can be too wide as well as too narrow.", "With spin–orbit coupling a gap in r²SCAN+rVV10 is usually too narrow, so it needn't be nearer the real one than the gap without."], "caution": "Some of these results are doubtful; see the notes after them.", "structure": {"cell": {"a": 6.754, "c": 20.093}, "sites": [["Rh", "6c", 0, 0, 0.1654], ["Si", "6c", 0, 0, 0.4435], ["Te", "18f", 0.0039, 0.3718, 0.4196]], "relaxed_in": "r²SCAN+rVV10", "starting_structure": "a calculated one from the Alexandria database"}, "values": {"electronic_permittivity": null, "refractive_index": null, "principal_refractive_indices": null, "birefringence": null, "reflectance_below_the_gap": null, "electronic_polarisability_Å3_per_formula_unit": null, "electronic_permittivity_tensor": null, "born_charges_e": null}, "ground_state": {"method": "r²SCAN+rVV10", "program": "dft", "energy_above_hull_meV_per_atom": 31, "magnetic_order": "none"}, "notes_on_the_results": {"notes": ["Those differ slightly, which adds to the error of any difference between the runs, and can by itself fail a check.", "The numbers that follow are only as calculated, and are too unsure to count as results. The response to a field didn't converge with the k-points of our usual mesh, and no finer one was run.", "Electronic permittivity ε∞, with the ions held: 15.05 in the plane of a and b and 8.56 along c, with a mean of 12.89. Well below the gap and above the vibrations, the mean gives a refractive index of 3.590, and the birefringence is 0.953, with the lower index for a field along c.", "Born charges in e, as means over directions: Rh −0.45, Si +0.92 (principal values −0.07, +1.42 and +1.42), Te −0.16 (principal values −0.66, −0.40 and +0.58).", "Where the gap without exact exchange is narrow or closed, as it is here, HSE06's electronic permittivity can be far off."]}, "run_times": {"this_property": ["HSE06 single point (10 atoms, 50 k-points): 22 s on 16 vCPUs (Intel Xeon).", "HSE06 DFPT permittivity and Born charges with their ground state (10 atoms, 50 k-points): 10 min on 32 vCPUs (Intel Xeon).", "r²SCAN DFPT permittivity and Born charges with their ground state (10 atoms, 50 k-points): 86 s on 16 vCPUs (Intel Xeon).", "r²SCAN DFPT permittivity and Born charges with their ground state (10 atoms, 98 k-points, further k-points of its own for the field's response): 52 s on 16 vCPUs (Intel Xeon).", "Together these used 6.1 vCPU-hours."]}}